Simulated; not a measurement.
{"formula": "RbAgPb2Br6", "space_group": "R3", "property": "Bader charges", "method": {"name": "r²SCAN+rVV10, with Bader's analysis of the density", "program": "our DFT code", "known_error": "In our tests on over 100 crystals, our DFT code's and VASP's mean charges of an element differed by 0.01 e in the median, and by about 0.3 e at most, in perchlorates, where our DFT code's match a calculation with all the electrons."}, "notes": ["A Bader charge is not an oxidation state: in a salt it's usually smaller, and in an alloy it also counts how the atoms share the space.", "Our own script averages the atoms' charges, and gives any maximum of the density on a bond between two like atoms of a non-metal or metalloid to those atoms.", "The values leave out spin–orbit coupling.", "The remaining notes are on the crystal's structure and ground state.", "r²SCAN+rVV10 puts Cu's and Ag's filled d levels too high, so such a compound's gap is typically 1 to 2 eV too narrow, and can close.", "With spin–orbit coupling a gap in r²SCAN+rVV10 is usually too narrow, so it needn't be nearer the real one than the gap without."], "structure": {"cell": {"a": 7.709, "c": 20.451}, "sites": [["Rb", "3a", 0, 0, 0], ["Ag", "3a", 0, 0, 0.4802], ["Pb", "3a", 0, 0, 0.2814], ["Pb", "3a", 0, 0, 0.7948], ["Br", "9b", 0.013, 0.332, 0.5468], ["Br", "9b", 0.0223, 0.607, 0.05]], "relaxed_in": "r²SCAN+rVV10", "starting_structure": "a calculated one from the Alexandria database"}, "values": {"mean_charges_e": {"Rb": 0.85, "Ag": 0.55, "Pb": 1.2, "Br": -0.63}, "mean_basin_volumes_Å3": {"Rb": 28.7, "Ag": 21.4, "Pb": 25.7, "Br": 40.1}}, "ground_state": {"method": "r²SCAN+rVV10", "program": "our DFT code", "energy_above_hull_meV_per_atom": 76, "magnetic_order": "none"}, "notes_on_the_results": {"notes": ["The basins leave out 2% of the cell, where the density is under 0.001 electrons per bohr³."]}, "run_times": {"this_property": ["Our DFT code, r²SCAN+rVV10 single point with Bader charges (10 atoms, 5×5×5 k-mesh): 29 s on 4 vCPUs (AMD EPYC)."]}}